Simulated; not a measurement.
{"film": "amorphous In–Ga oxide (In:Ga = 1:2)", "defect": "an oxygen vacancy", "method": "Plane-wave PAW DFT in VASP 6.6.1, with the potentials In_d, Ga_d_GW, Zn, O and H, at 450 eV, in a periodic amorphous cell of about 72 metal atoms, made self-consistent at the one k-point (¼, ¼, ¼). Each run begins with a rough one in PBEsol, which in a charged cell gives a BRMIX warning, as it starts from neutral atoms. Every run is a single point at a structure that r²SCAN relaxed in our DFT code, in a cell that a learned potential had quenched. A defect's structure is a minimum from a search about one site. It needn't be the lowest there, nor its charge the stable one. The cell has one defect for about 100 O, and a uniform background cancels any charge. Its O are matched to the perfect film's by the least movement, which also names any vacant site, and a distance from the defect is from the nearest of that site and its H. The O K edge is the absorption of X-rays by one O's 1s electron, in the dipole approximation, as the mean of three polarisations. The cell is made self-consistent, without spin, with a whole 1s electron or half of one taken from that O and from the cell, in the meta-GGA r²SCAN or LAK. With that density held, the empty levels are found at four special k-points. A line's energy is its level, plus the cost in total energy of the whole hole in the same functional, plus one constant for each method, which puts crystalline ZnO's highest peak at 537.6 eV, the median of seven published spectra, which span 1.1 eV. Lines are Gaussians, 1 eV wide at half height, and there are no vibrations or excitations of a second electron. Everything is for 528 to 548 eV. The edge is where the cross-section first reaches 0.25 Mb, the mean energy is weighted by it, and a peak is a maximum that stands out by 3% of the highest. An initial-state shift is the depth of r²SCAN's 1s level with no hole, less the mean in the perfect cell. For that, the levels of the half of the atoms that lie furthest from the defect are aligned with the perfect cell's. The O is the hydroxyl's, or at a vacancy the one within 4 Å whose level the vacancy changes most, up or down. It's compared with the O at the same site of the perfect film. A film's spectrum would be the mean over all its O. The initial-state shifts aren't corrected for the charged defect's periodic images or background. In, Ga and Zn count as bonded to O within 2.65, 2.35 and 2.5 Å, and to H within 2.45, 2.2 and 2.25, and H to O within 1.3.", "film's_making": "The film is modelled by 8 cubic, periodic and stoichiometric cells of 180 atoms, with no surface and no hydrogen of their own. A learned potential cooled each from a melt, at 10 K/ps from 1,900 to 700 K, at no pressure. r²SCAN relaxed the cells to zero pressure, though a cube keeps a shear stress of about 1 GPa, and aged them: it put a vacancy (neutral, and +2) or a proton at each O, or a hydride beside each metal atom, relaxed, undid that and relaxed again, and kept any form that was over 0.04 eV lower with no O–O or metal–metal bond. A wider search can still find lower ones. A sputtered or ALD film isn't made so, and its structure may differ.", "known_errors": "At three sites in r²SCAN with a whole hole, a 3×3×3 mesh in place of the four k-points changed the cross-section by 1% on average, and moved the edge and peaks by at most 0.1 eV, though a faint peak can come or go. No larger cell was tried, and no second code has repeated a spectrum.", "lab_check": "Six measured peaks of crystalline β-Ga₂O₃, In₂O₃ and Mg(OH)₂ were compared with our nearest ones. On the scale that we had fixed beforehand, from the highest peaks of ZnO and MgO, r²SCAN's with a whole hole were 1.0 eV off on average, or 30% of the peaks' spacing, which misses our bar of 15%. That matched different peaks of MgO, so after seeing the spectra we set the scale here on ZnO alone. On it the miss is 0.5 eV (15%) with a whole hole in either functional, which is no fresh test. Half a hole does as well on the oxides, but gives no separate first peak in the hydroxide. The heights weren't checked, and we found no measured spectrum of a film like these or of a defect.", "series": "O K edges: oxygen vacancies in amorphous In–Ga oxide (In:Ga = 1:2)", "cell": {"name": "cell 3, site 164", "atoms_with_no_defect": "In24 Ga48 O108", "side_Å": 12.97, "film's_density_g/cm³": 5.82}, "charge": "+2", "metals_about_the_vacant_site_in_the_perfect_film": "InGa2", "atoms_within_4_Å_of_the_defect_or_described_below,_by_their_numbers_in_this_cell,_xyz_in_Å": "the vacant site: 0.00 0.00 0.00; O 122: 0.61 1.25 0.34; In 1: 1.15 -1.31 -1.62; Ga 69: -0.44 2.41 -0.56; O 107: -0.79 -1.97 -1.38; Ga 49: 1.05 1.14 2.07; O 82: 0.34 -0.49 2.68; Ga 60: -1.50 -1.21 2.02; O 145: -2.14 0.54 1.92; O 129: 2.72 -0.11 -1.18; O 171: -2.27 1.90 -0.85; Ga 68: -0.75 -3.15 0.01; O 93: 1.28 -3.01 -0.10; O 104: 0.22 -0.33 -3.30; O 162: -2.58 -2.11 0.60; O 125: -0.50 -2.81 1.83; O 98: 2.98 -1.13 1.45; O 115: 0.14 2.65 -2.28; Ga 38: -3.22 1.43 0.68; In 11: 1.58 -2.59 1.97; O 117: -0.78 3.81 0.66; Ga 71: 0.14 1.44 -3.68", "about_this_form": ["The film doesn't go back once this defect is undone, so its changes include a lasting rearrangement."], "O": "atom 98", "is": "the most changed O within 4 Å", "neighbours_(and_how_many_O_each_metal_has)": "Ga at 1.83 Å (4 O), Ga at 1.85 Å (4 O), In at 2.09 Å (6 O)", "from_the_defect_Å": 3.5, "in_the_perfect_film": "Ga at 1.88 Å (4 O), Ga at 1.96 Å (5 O), Ga at 2.03 Å (5 O), In at 2.33 Å (6 O)", "moved_from_there_Å": 0.34, "initial-state_shift_in_r²SCAN_eV": -0.15, "of_which_the_change_from_the_perfect_film_eV": -0.73, "absorption_in_the_perfect_film": {"cross-section_in_Mb_at_every_0.5_eV_from_528_eV": {"r²SCAN, whole hole": "0.00 0.00 0.00 0.00 0.00 0.00 0.00 0.01 0.03 0.07 0.16 0.39 0.96 1.70 1.70 1.14 0.73 0.64 0.71 0.72 0.74 0.80 0.74 0.69 0.68 0.64 0.60 0.53 0.42 0.38 0.36 0.34 0.36 0.41 0.45 0.46 0.44 0.40 0.35 0.33 0.32", "r²SCAN, half a hole": "0.00 0.00 0.00 0.00 0.00 0.00 0.01 0.02 0.04 0.09 0.16 0.31 0.67 1.23 1.66 1.47 0.97 0.84 0.88 0.88 0.97 0.96 0.88 0.82 0.76 0.74 0.75 0.70 0.64 0.61 0.51 0.45 0.47 0.51 0.53 0.53 0.49 0.44 0.40 0.39 0.38", "LAK, whole hole": "0.00 0.00 0.00 0.00 0.00 0.00 0.00 0.01 0.03 0.07 0.17 0.40 1.00 1.71 1.63 1.08 0.71 0.63 0.68 0.69 0.70 0.75 0.69 0.63 0.62 0.61 0.57 0.51 0.43 0.38 0.36 0.33 0.35 0.40 0.44 0.45 0.42 0.39 0.35 0.33 0.32"}, "peaks_in_eV_(and_Mb)": {"r²SCAN, whole hole": "534.7 (1.82), 538.5 (0.80), 545.3 (0.46)", "r²SCAN, half a hole": "535.1 (1.68), 538.2 (0.99), 545.2 (0.54)", "LAK, whole hole": "534.7 (1.79), 538.5 (0.75), 545.4 (0.45)"}, "edge_eV": {"r²SCAN, whole hole": 533.25, "r²SCAN, half a hole": 533.34, "LAK, whole hole": 533.23}, "mean_energy_eV": {"r²SCAN, whole hole": 538.92, "r²SCAN, half a hole": 539.3, "LAK, whole hole": 538.9}}, "absorption_with_the_defect": {"cross-section_in_Mb_at_every_0.5_eV_from_528_eV": {"r²SCAN, whole hole": "0.00 0.00 0.00 0.00 0.00 0.00 0.01 0.02 0.08 0.18 0.35 0.59 0.79 0.91 0.97 0.93 0.83 0.74 0.79 0.89 0.97 1.09 1.12 0.87 0.61 0.54 0.51 0.43 0.36 0.33 0.33 0.35 0.36 0.38 0.38 0.34 0.32 0.32 0.33 0.34 0.36", "r²SCAN, half a hole": "0.00 0.00 0.00 0.00 0.00 0.01 0.02 0.05 0.11 0.19 0.32 0.47 0.59 0.74 0.88 0.91 0.81 0.77 0.85 0.94 1.01 1.27 1.38 1.13 0.92 0.85 0.76 0.62 0.52 0.46 0.44 0.44 0.46 0.47 0.43 0.40 0.38 0.38 0.38 0.39 0.41", "LAK, whole hole": "0.00 0.00 0.00 0.00 0.00 0.00 0.01 0.03 0.08 0.19 0.35 0.59 0.79 0.90 0.96 0.93 0.82 0.75 0.78 0.85 0.91 1.03 1.07 0.82 0.58 0.50 0.48 0.42 0.35 0.33 0.34 0.36 0.36 0.36 0.36 0.32 0.31 0.31 0.32 0.34 0.36"}, "peaks_in_eV_(and_Mb)": {"r²SCAN, whole hole": "535.0 (0.97), 538.8 (1.14), 544.8 (0.39)", "r²SCAN, half a hole": "535.3 (0.91), 538.9 (1.40), 544.4 (0.47)", "LAK, whole hole": "535.1 (0.96), 538.8 (1.09), 544.7 (0.37)"}, "edge_eV": {"r²SCAN, whole hole": 532.74, "r²SCAN, half a hole": 532.74, "LAK, whole hole": 532.72}, "mean_energy_eV": {"r²SCAN, whole hole": 538.9, "r²SCAN, half a hole": 539.35, "LAK, whole hole": 538.87}}, "change_from_the_perfect_film_eV": {"edge": {"r²SCAN, whole hole": -0.52, "r²SCAN, half a hole": -0.59, "LAK, whole hole": -0.52}, "mean energy": {"r²SCAN, whole hole": -0.02, "r²SCAN, half a hole": 0.05, "LAK, whole hole": -0.04}}, "run_times": ["r²SCAN ground state, with core levels and field gradients, in VASP, 2 runs (179 to 180 atoms): 745 to 1,068 s each on 16 vCPUs (AMD EPYC, Intel Xeon).", "r²SCAN single point with a core hole, and its absorption at that density, in VASP, 2 runs (179 to 180 atoms): 1,887 to 2,885 s each on 16 vCPUs (AMD EPYC, Intel Xeon).", "r²SCAN single point with half a core hole, and its absorption at that density, in VASP, 2 runs (179 to 180 atoms): 1,972 to 2,418 s each on 16 vCPUs (AMD EPYC, Intel Xeon).", "LAK single point with a core hole, and its absorption at that density, in VASP, 2 runs (179 to 180 atoms): 2,501 to 3,590 s each on 16 vCPUs (AMD EPYC).", "LAK ground state, with core levels and field gradients, in VASP, 2 runs (179 to 180 atoms): 771 to 976 s each on 16 vCPUs (Intel Xeon)."]}